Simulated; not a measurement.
{"material": "amorphous Al₅₄Hf₃₂Mg₁₄ oxide", "family": "amorphous high-κ oxides", "design": {"base": "Al", "second": "Hf", "second_percent": 32, "third": "Mg", "third_percent": 14, "fourth": null, "fourth_percent": 0, "nitrogen": 0}, "nominal_atomic_percent": {"Al": 20.85, "Hf": 12.36, "Mg": 5.41, "O": 61.39}, "method": "One cell of this glass, which learned potentials quenched from the melt and DFT then relaxed. One cell's values scatter about the glass's. Springs kept the hot anions from pairing. So fast a quench leaves more disorder than a real glass has, and the composition may really crystallise or unmix. VASP then calculated the cells in r²SCAN+rVV10 at one k-point, without spin. A cell counts as relaxed if no force is over 0.15 eV/Å. A learned potential proposes how the ions follow a strain or a field, and directions in which it slides are pinned. That can leave one cell's modulus a fifth too high. The moduli are Voigt's averages, an upper bound. Neighbours are counted within 1.32 times the cation's usual distance to its three nearest anions, and their means are over the cations. The mean bond length averages each kind of bond's median. The formation energy is from the elements' crystals and molecules, whose runs had their own cutoff and k-meshes, with no correction. The electrons' responses are plain r²SCAN's. The spectrum is of independent electrons on a finer mesh, with the empty bands raised by HSE06's shift. Tauc's line is fitted where α is 30,000 to 200,000 per cm, and no gap is given where it ends well below the cells' lowest transitions. The index is at 633 nm, from ε∞ in a finite field, with that spectrum's dispersion.", "check_against_measurements": {"summary": "Against measurements on dense films and bulk glasses of oxides and oxynitrides, this method's mean error, and its root-mean-square error in a change, were: density 1% low and 5% (45 cases); Young's modulus 18% low and 21% (29 cases); index 1% high and 3% (34 cases); dielectric constant κ 3% low and 37% (76 cases); Tauc gap 13% low and 23% (31 cases, and 1 with no value). Over amorphous materials of all sorts, they were 1% high and 2% for 50 bond lengths, and 1% high and 13% for 53 coordination numbers. No formation energy or thermal conductivity was compared.", "properties": {"density": {"bar": "met", "least_change_taken_as_resolved": "12%"}, "Young's modulus": {"bar": "missed, with an error in a change of 21% (23% among films), against a bar of 11% and 64% for predicting no change", "least_change_taken_as_resolved": "26%"}, "refractive index": {"bar": "missed, with an error in a change of 4.1% among films, against a bar of 3.5% and 19% for predicting no change", "least_change_taken_as_resolved": "7%"}, "dielectric constant κ": {"bar": "missed, with an error in a change of 37% (45% among films), against a bar of 15% and 90% for predicting no change", "least_change_taken_as_resolved": "57%"}, "Tauc gap": {"bar": "missed, with an error in a change of 23%, against a bar of 9% and 39% for predicting no change", "least_change_taken_as_resolved": "26%"}, "mean bond length": {"bar": "missed, with an error in a change of 2.7% among films, against a bar of 2% and 22% for predicting no change", "least_change_taken_as_resolved": "4%"}, "mean coordination number": {"bar": "missed, with an error in a change of 13% (15% among films), against a bar of 10% and 69% for predicting no change", "least_change_taken_as_resolved": "17%"}}}, "atoms_in_the_cell": {"Al": 20, "Hf": 12, "Mg": 6, "O": 60}, "density_g_per_cm3": 5.7, "youngs_modulus_gpa": 164.433, "mean_coordination": 5.289, "mean_bond_length_angstrom": 1.967, "formation_energy_ev_per_atom": -3.379, "static_dielectric_constant": 12.774, "refractive_index": 1.845, "tauc_gap_ev": 5.735, "bulk_modulus_gpa": 124.022, "shear_modulus_gpa": 64.28, "electronic_dielectric_constant": 3.331, "hse06_gap_between_levels_at_gamma_ev": 5.289, "failures": [], "structure_from_the_learned_potential": {"cubic_cell_side_angstrom": 10.364, "positions_angstrom": {"Al": [[2.08, 0.555, 2.121], [10.111, 2.128, 3.888], [2.629, 7.627, 8.657], [2.894, 5.893, 3.446], [7.332, 3.088, 4.268], [7.772, 8.076, 5.611], [1.536, 6.248, 5.909], [8.387, 1.165, 1.714], [7.037, 3.035, 7.397], [4.089, 8.272, 3.236], [3.242, 3.642, 5.846], [2.841, 2.164, 0.051], [6.633, 3.206, 0.123], [1.397, 4.099, 2.009], [9.201, 5.238, 0.541], [4.305, 3.619, 8.757], [0.366, 2.588, 6.977], [3.529, 8.866, 5.962], [4.274, 4.881, 0.847], [9.851, 5.288, 3.697]], "Hf": [[2.541, 0.765, 7.637], [6.36, 5.935, 3.681], [5.533, 7.357, 0.222], [4.403, 2.618, 2.889], [0.308, 10.183, 9.54], [8.47, 7.749, 8.99], [8.721, 0.465, 6.606], [0.948, 9.334, 4.468], [5.688, 0.061, 1.43], [8.619, 8.092, 2.059], [5.597, 6.083, 7.322], [1.501, 7.925, 1.399]], "Mg": [[5.577, 0.42, 5.267], [9.88, 2.848, 9.732], [7.648, 0.602, 9.486], [1.039, 5.294, 9.159], [5.167, 9.119, 8.332], [9.137, 5.421, 7.045]], "O": [[7.551, 7.384, 0.473], [2.092, 2.652, 6.749], [0.269, 0.879, 7.542], [4.012, 7.613, 7.21], [2.586, 9.411, 2.992], [1.754, 6.897, 10.102], [2.065, 2.377, 1.747], [6.919, 2.171, 5.788], [5.71, 1.139, 3.236], [1.411, 1.596, 9.528], [9.527, 9.421, 5.359], [3.247, 4.495, 2.335], [0.08, 8.328, 2.852], [1.525, 9.888, 0.794], [7.789, 9.928, 2.034], [9.425, 1.118, 0.296], [4.482, 6.566, 4.013], [3.844, 0.98, 1.304], [6.974, 1.593, 0.723], [7.237, 4.755, 7.222], [7.721, 7.602, 3.82], [8.826, 9.725, 8.456], [1.716, 6.368, 7.631], [3.981, 8.238, 9.705], [8.453, 2.061, 3.216], [3.049, 3.974, 10.042], [6.01, 3.089, 8.852], [3.19, 7.151, 2.092], [4.333, 4.325, 7.11], [3.787, 1.875, 8.873], [0.262, 3.661, 3.331], [6.42, 7.478, 8.563], [2.169, 10.136, 5.836], [6.403, 6.783, 5.691], [9.712, 2.157, 5.589], [2.139, 7.715, 5.086], [10.293, 5.765, 5.384], [8.129, 4.686, 4.233], [3.744, 2.439, 4.705], [4.635, 9.159, 4.646], [5.611, 5.897, 1.694], [2.565, 5.047, 5.064], [9.83, 8.503, 0.184], [9.42, 6.028, 9.308], [9.048, 5.979, 2.124], [8.651, 7.362, 7.01], [4.923, 5.538, 9.578], [6.165, 9.763, 9.922], [4.326, 10.279, 7.023], [8.17, 1.878, 8.087], [5.833, 3.894, 3.7], [0.704, 0.765, 3.363], [5.183, 3.379, 1.047], [5.344, 8.573, 1.978], [0.402, 4.315, 0.519], [10.258, 3.893, 7.998], [8.198, 3.874, 0.207], [1.856, 9.302, 8.447], [1.162, 5.842, 2.791], [7.096, 9.683, 6.134]]}}, "structure_relaxed_by_dft": {"cubic_cell_side_angstrom": 10.333, "positions_angstrom": {"Al": [[2.083, 0.535, 2.113], [10.091, 2.129, 3.88], [2.616, 7.604, 8.628], [2.889, 5.873, 3.441], [7.296, 3.072, 4.248], [7.773, 8.068, 5.581], [1.528, 6.229, 5.888], [8.36, 1.179, 1.707], [7.018, 3.037, 7.378], [4.093, 8.229, 3.224], [3.229, 3.625, 5.831], [2.825, 2.169, 0.051], [6.59, 3.206, 0.126], [1.391, 4.089, 1.997], [9.162, 5.233, 0.532], [4.29, 3.658, 8.755], [0.359, 2.576, 6.956], [3.514, 8.851, 5.938], [4.232, 4.889, 0.865], [9.818, 5.283, 3.684]], "Hf": [[2.534, 0.772, 7.623], [6.361, 5.918, 3.668], [5.514, 7.336, 0.222], [4.371, 2.606, 2.878], [0.307, 10.143, 9.509], [8.441, 7.724, 8.957], [8.68, 0.466, 6.591], [0.932, 9.301, 4.455], [5.685, 0.056, 1.448], [8.599, 8.075, 2.033], [5.577, 6.068, 7.276], [1.509, 7.877, 1.406]], "Mg": [[5.558, 0.426, 5.245], [9.818, 2.842, 9.689], [7.627, 0.598, 9.466], [1.06, 5.251, 9.139], [5.176, 9.091, 8.288], [9.122, 5.415, 7.038]], "O": [[7.531, 7.329, 0.466], [2.082, 2.645, 6.734], [0.264, 0.868, 7.518], [3.999, 7.596, 7.175], [2.578, 9.342, 2.969], [1.754, 6.863, 10.069], [2.06, 2.364, 1.744], [6.902, 2.165, 5.776], [5.729, 1.158, 3.232], [1.409, 1.58, 9.492], [9.471, 9.375, 5.342], [3.228, 4.464, 2.354], [0.077, 8.299, 2.849], [1.508, 9.849, 0.798], [7.774, 9.91, 2.033], [9.392, 1.117, 0.294], [4.47, 6.541, 4.004], [3.833, 0.951, 1.322], [6.94, 1.595, 0.721], [7.221, 4.753, 7.188], [7.713, 7.587, 3.799], [8.792, 9.698, 8.432], [1.715, 6.339, 7.606], [3.974, 8.221, 9.66], [8.436, 2.072, 3.204], [2.994, 3.989, 10.019], [5.991, 3.097, 8.82], [3.229, 7.096, 2.038], [4.318, 4.317, 7.082], [3.784, 1.898, 8.86], [0.283, 3.664, 3.336], [6.397, 7.436, 8.534], [2.152, 10.108, 5.821], [6.393, 6.774, 5.658], [9.678, 2.144, 5.573], [2.138, 7.686, 5.054], [10.253, 5.767, 5.36], [8.105, 4.667, 4.205], [3.733, 2.411, 4.702], [4.617, 9.146, 4.621], [5.608, 5.858, 1.687], [2.546, 5.024, 5.044], [9.8, 8.462, 0.185], [9.402, 6.007, 9.271], [9.025, 5.968, 2.12], [8.631, 7.345, 6.988], [4.886, 5.506, 9.544], [6.169, 9.698, 9.912], [4.312, 10.262, 7.005], [8.157, 1.886, 8.078], [5.8, 3.887, 3.695], [0.714, 0.761, 3.36], [5.121, 3.362, 1.029], [5.359, 8.531, 1.987], [0.383, 4.289, 0.521], [10.231, 3.883, 7.975], [8.155, 3.87, 0.211], [1.84, 9.264, 8.416], [1.168, 5.854, 2.76], [7.053, 9.654, 6.145]]}}, "run_times": ["melt and quench on the learned potential PET-MAD-S 1.6 (with VASP's single points, to correct its pressure), 6 runs (96 to 101 atoms): 4,466 to 6,613 s each on 4 vCPUs (AMD EPYC, Intel Xeon).", "r²SCAN+rVV10 relaxation in VASP, 6 runs (96 to 101 atoms): 215 to 452 s each on 16 vCPUs (AMD EPYC, Intel Xeon).", "r²SCAN response to a field in VASP, 4 runs (96 to 101 atoms): 605 to 1,714 s each on 16 vCPUs (AMD EPYC, Intel Xeon).", "r²SCAN+rVV10 force constants in VASP, 4 runs (96 to 101 atoms): 417 to 769 s each on 16 vCPUs (AMD EPYC).", "r²SCAN+rVV10 elastic constants in VASP, 6 runs (96 to 101 atoms): 660 to 1,161 s each on 16 vCPUs (AMD EPYC).", "HSE06 levels in VASP, 4 runs (96 to 101 atoms): 131 to 203 s each on 16 vCPUs (AMD EPYC).", "r²SCAN optical spectrum in VASP, 4 runs (96 to 101 atoms): 441 to 584 s each on 16 vCPUs (AMD EPYC, Intel Xeon)."]}